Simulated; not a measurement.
{"formula": "Sm2Zr2O7", "space_group": "Fd-3m", "property": "surface energy and band edges", "of": {"face": "(2 1 1)", "terminations": ["half a plane of SmZrO, with O at 0.33 Å beneath it as cut", "half a plane of SmZrO, with O at 0.33 Å beneath it as cut"]}, "method": {"name": "r²SCAN on a slab", "program": "our DFT code"}, "notes": ["The cut leaves half of one plane on each side, and a face that ends in a whole plane can have very different values.", "The cut breaks 14.5 Sm–O (2.30 to 2.56 Å) and 7.2 Zr–O (2.09 Å) bonds per nm², for the two new faces together.", "The slab's two sides end in the same planes, but their atoms may lie differently, so its energy and stress are their means, and any pair of numbers has one for each.", "The slab is bare and stoichiometric. A learned potential (PET-OMat) chose its cut.", "The remaining notes are on the crystal's structure and ground state.", "Sm is calculated as trivalent, with its 4f electrons held in the core, so their moment and levels are left out. Its PAW file is pslibrary's, regenerated with an added f projector that was set by agreement with VASP.", "Sm's empty 4f level may really lie below the conduction band, and narrow the gap.", "The gap in r²SCAN is usually too narrow, unless a real 4f level lies inside it."], "caution": "Some of these results are doubtful; see the notes after them.", "structure": {"origin_choice": 2, "cell": {"a": 10.619}, "sites": [["Sm", "16c", 0, 0, 0], ["Zr", "16d", 0.5, 0.5, 0.5], ["O", "8a", 0.125, 0.125, 0.125], ["O", "48f", 0.4133, 0.125, 0.125]], "relaxed_in": "r²SCAN", "starting_structure": "a calculated one from the Materials Project", "slab": {"atoms": 176, "thickness_A": 17.3, "surface_cell": {"a": 7.51, "b": 18.39, "gamma": 90.0}}}, "values": {"mean_surface_energy_J_per_m2": null, "ionisation_energy_eV": null, "electron_affinity_eV": null}, "ground_state": {"method": "r²SCAN", "program": "our DFT code", "energy_above_hull_meV_per_atom": 0, "magnetic_order_without_4f_moments": "none"}, "notes_on_the_results": {"notes": ["As cut, the slab has an electric field inside, from a polar cut or from charge that passes between its sides, and it wasn't relaxed. Another termination of this face needn't have one. Such a field tilts a slab's levels, and makes its energy depend on its thickness. So its figures are unreliable, and none is given as a value.", "The remaining notes are on the crystal's structure and ground state.", "Learned potentials relaxed some other structures of this formula and put them higher, and DFT didn't calculate them, so one may still be lower."], "on_the_method": {"known_error": "None applies, since it gives no value."}}, "run_times": {"this_property": ["The learned potential PET-OMat, first guess at the structure, which DFT may not use (22 atoms): 10 s on 4 vCPUs (AMD EPYC).", "The learned potential PET-OMat, screening and relaxations of candidate slabs, 7 runs: from 10 s (at most 128 atoms) to 6.7 min (at most 128 atoms, 7 faces) on 16 vCPUs (AMD EPYC), summing to 24 min.", "Our DFT code, r²SCAN single point, 23 runs: from 20 s (66 atoms, 9 k-points, cell with vacuum) to 32 min (176 atoms, 30 k-points, cell with vacuum) on 16 vCPUs (AMD EPYC), summing to 2.9 h.", "Our DFT code, r²SCAN single point, 7 runs: from 18 s (22 atoms, 72 k-points) to 40 s (44 atoms, 24 k-points) on 4 vCPUs (AMD EPYC), summing to 3.1 min.", "Our DFT code, r²SCAN single point with band energies, 2 runs (22 atoms, bands at 1 k-point): 7 s (16 k-points) and 8 s (3×3×3 k-mesh) on 4 vCPUs (AMD EPYC).", "Our DFT code, HSE06 single point (22 atoms, 16 k-points): 21 s on 16 vCPUs (AMD EPYC).", "Together these used 53 vCPU-hours.", "These runs were for 8 cuts of its faces together."]}}